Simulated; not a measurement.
{"formula": "Y3Sc7Pt4", "space_group": "C2/m", "property": "orbital make-up of the electronic states", "method": {"name": "r²SCAN, with Löwdin's projections of the states", "program": "our DFT code", "known_error": "In our tests on 61 crystals, our DFT code and VASP agreed within 0.05 eV on a centre and 1 point on a share nine times in ten, but another choice of orbitals often changes a share by 10 to 60% of itself, and typically moves a centre by 0.1 eV, or by 0.3 for an early metal's d and 0.7 for a metal's p."}, "notes": ["Our DFT code projects the states on free atoms' orbitals, made orthogonal by Löwdin's method, and our own script averages over energy, so counts and shares are approximate.", "A shell's centre is the mean energy of the middle 80% of its filled states, over all its element's atoms, and its marks are the means around their 10% and 90% points. Its count includes its share of the bonds, so a formally empty shell has one too.", "Energies are from the Fermi level, and states are counted down to −12 eV, or −17 for Y 4d and Sc 3d. A shell may have gaps between its marks, so its centre is a mean and needn't be a level. Weight in a distant band can pull a mark far out, and the centre too.", "Densities of states are of both spins, and are converged to about 5%, except beside narrow peaks and in dips. Those at the Fermi level are averaged over about 0.1 eV, so beside a steep edge they take in its tail.", "The rest of the states lies in shells that aren't named, such as most elements' outer s, or in no orbital, as between the atoms. Most metals' empty p shells aren't projected on, so their neighbours' counts and shares take in part of that weight.", "The d shells of Y and Sc are wide enough to take in part of the neighbours' states, so their weight in the filled states and at the Fermi level can be too high.", "These states are calculated without spin–orbit coupling, which would split Pt 5d.", "The remaining notes are on the crystal's structure and ground state.", "r²SCAN can give a metal moments that are too large, or that the real one lacks, and can choose the wrong order."], "caution": "The crystal's structure or ground state is in some doubt; see the notes after the results.", "structure": {"cell": {"a": 16.545, "b": 4.533, "c": 10.417, "beta": 125.82}, "sites": [["Y", "2a", 0, 0, 0], ["Y", "4i", 0.3087, 0, 0.3041], ["Sc", "2c", 0, 0, 0.5], ["Sc", "4i", 0.1651, 0, 0.4203], ["Sc", "4i", 0.3079, 0, 0.968], ["Sc", "4i", 0.4916, 0, 0.7125], ["Pt", "4i", 0.1068, 0, 0.8394], ["Pt", "4i", 0.3293, 0, 0.7244]], "relaxed_in": "r²SCAN", "starting_structure": "a calculated one from the Alexandria database"}, "values": {"filled_shells": {"Y 4d": {"electrons_per_atom": 2.0, "centre_eV": -1.71, "lower_mark_eV": -4.3, "upper_mark_eV": -0.1}, "Sc 3d": {"electrons_per_atom": 1.9, "centre_eV": -1.62, "lower_mark_eV": -4.1, "upper_mark_eV": -0.1}, "Pt 5d": {"electrons_per_atom": 9.0, "centre_eV": -3.71, "lower_mark_eV": -4.1, "upper_mark_eV": -3.2}}, "states_at_the_fermi_level_per_eV_per_atom": 1.14, "mean_states_per_eV_per_atom_in_ranges_from_the_fermi_level": {"−1.5 to 0 eV": 0.73, "−0.3 to 0 eV": 1.19, "0 to 0.3 eV": 1.02, "0 to 1.5 eV": 1.05}, "shares_at_the_fermi_level_percent": {"Sc 3d": 50, "Y 4d": 26, "Pt 5d": 3, "the rest": 21}, "states_at_the_fermi_level_per_eV_per_atom_of_its_element": {"Y 4d": 1.39, "Sc 3d": 1.13, "Pt 5d": 0.12}}, "ground_state": {"method": "r²SCAN", "program": "our DFT code", "energy_above_hull_meV_per_atom": 75, "magnetic_order": "ferromagnetic", "kind_of_order_is_decided_in_this_method": false}, "notes_on_the_results": {"notes": ["Within 1.5 eV of the Fermi level the density of states, per eV and atom and averaged over about 0.1 eV, is highest (1.63) at +1.30 eV. Within 1.5 eV of the Fermi level it is lowest (0.37) at −1.30 eV.", "The remaining notes are on the crystal's structure and ground state.", "The magnetic order is undecided, since the lowest states are too close to rank with confidence."]}, "run_times": {"this_property": ["Our DFT code, r²SCAN single point with density of states (14 atoms, 9×9×9 k-mesh, 16×16×16 k-mesh for the density of states, spin-polarised): 5.9 min on 16 vCPUs (AMD EPYC)."]}}